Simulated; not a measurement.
{"series": "Selective deposition: a molecule's loss from a layer of Si(nPr)Cl₃ [trichloro(propyl)silane] on amorphous Si₃N₄ with 4.3 NH₂ and 4.3 NH per nm², by each co-reactant", "what_changes": "the co-reactant", "about": "These values are gathered from the members' own records, and the series may have further members that aren't given here. A pair of members is compared in the methods that have both. The methods disagree on it if two put it in opposite orders, each by more than any stated margin, and it's otherwise too close to tell if one is within that margin. Signs are counted likewise. A percentage is null where the mean size is within the margin. Agreement between methods doesn't show that they're right.", "quantities": [{"quantity": "the energy of the fastest reaction's top, from the reactants, in eV", "methods_and_checks": ["Each member is the first loss from one small, full layer, of a molecule from its better-held half (or of the nearest pairs, for a disulfide). A molecule's going back as it came is left out of the losses by heat. Which sorts were searched depends on what lies near those molecules, such as a proton of the face's, so a difference between members may be their packings' doing. A lower path, or another reaction altogether, may exist. Plane-wave PAW DFT on slabs in the DFT code. Learned potentials proposed the structures, r²SCAN+rVV10 converged them, and any other method is a single point on those. Energies have no zero-point terms. The fastest of the searched reactions is taken for each member, by transition-state theory at 250 °C and 10 Pa, so its sort can change along the series. No rate can exceed the gas's collisions with a site. A star marks what is bound to the surface, and an amorphous face is one small patch, whose sites may not be typical. A product can fall back until its by-product leaves, or until a further step uses it up, which is assumed to take a second. An H atom that splits off an arriving molecule on a metal is assumed not to return. This method's transition states missed our check against measurements: r²SCAN+rVV10 put 18 of 19, mostly of small molecules on silicon and metals, lower against the gas than experiments do, and was off by 0.38 eV on average (76% of their mean size, or 3.7 decades in a rate at 250 °C), and rev-vdW-DF2 by 0.30 eV (59%). A second check judged r²SCAN+rVV10's mean errors by pass marks that we fixed beforehand. Its measurements are mostly of small molecules, and its desorptions mostly of weakly bound ones, near 200 K. The 55 free-energy barriers to desorption from metals were 22% off, mostly too high, which passes, but is no better than guessing one value for all (rev-vdW-DF2 was 30% off, mostly too low, and misses). Without Au and Ag r²SCAN+rVV10's error is 32%, which would miss. The 31 on bare oxides and graphite were 18% off, which passes (rev-vdW-DF2 was 29% off, and misses). The 20 prefactors of desorption were 1.5 decades off, mostly too high, which only just passes, but is no better than guessing one value for all. The 16 free-energy barriers to a first reaction on metals were 26% off, mostly too low, which misses (rev-vdW-DF2 was 26% off, mostly too low, and misses). The 14 free-energy barriers to a layer's decomposition on metals were 51% off, mostly too high, which misses, and is no better than guessing one value for all (rev-vdW-DF2 was 50% off, and misses). The worst was four times too high, in a perfect layer that left its fragments no free site, and 3 more layers gave no value. The 10 chances that a precursor reacts at a collision were 4.2 decades off, too high in 8, which misses, and is no better than guessing one value for all (rev-vdW-DF2 was 4.0 decades off, too high in 8, and misses). About half of those references are our estimates from the dose that saturates a face, whereas the calculation is for its best site. The 12 chances that H₂ or CH₄ reacts at a collision with a metal were 1.6 decades off, too high in 12, which passes (rev-vdW-DF2 was 1.0 decades off, too high in 10, and passes). The 43 full layers' densities were 27% off, which misses. On metals the outcome was right for 42 of 43 molecules that react on heating, and 18 of 27 that leave whole, which misses. Another 5 of its slowest cases hadn't ended. No rate was checked for a precursor of Mo, Ru or Hf, on a native oxide, or for any precursor on a layer. These are calculated steps on ideal slabs, and no forecast of whether or where a film grows, even where the methods agree. A rule that we built on such steps called 22 of 50 published cases of selective deposition rightly (44%), where always saying “no selectivity” gets 25."], "members": [{"member": "H₂ [hydrogen]", "note": "C₃H₇Cl₂Si* + H₂ → C₃H₈Cl₂Si + H*. A stretch of its way has no located saddle, and a higher one may lie there. The layer is crowded, in that its weakest molecule gains 0.6 eV less than a lone one in r²SCAN+rVV10. Any one molecule's loss can relieve that, so a fast loss may only thin the layer.", "r²SCAN+rVV10": 1.96, "rev-vdW-DF2": 1.94, "optB88-vdW": 2.01, "HSE06-D3(BJ)": 1.95, "ωB97M-V": 2.13}, {"member": "H₂O [water]", "note": "C₃H₇Cl₂Si* + H₂O → C₃H₈Cl₂OSi + H*. A stretch of its way has no located saddle, and a higher one may lie there. The layer is crowded, in that its weakest molecule gains 0.6 eV less than a lone one in r²SCAN+rVV10. Any one molecule's loss can relieve that, so a fast loss may only thin the layer.", "r²SCAN+rVV10": 0.76, "rev-vdW-DF2": 0.8, "optB88-vdW": 0.82, "HSE06-D3(BJ)": 0.91, "ωB97M-V": 0.92}], "agreement": {"margin": 0.03, "all methods": {"on_each_member's_sign": {"agree": 2, "disagree": 0}, "on_each_pair's_order": {"agree": 1, "disagree": 0}}, "rev-vdW-DF2 against r²SCAN+rVV10": {"on_each_member's_sign": {"agree": 2, "disagree": 0}, "on_each_pair's_order": {"agree": 1, "disagree": 0}, "mean_difference": 0.01, "mean_absolute_difference_as_percent_of_the_mean_size": 2.2, "mean_absolute_difference_in_changes_between_members_as_percent_of_their_mean_size": 5.0}, "optB88-vdW against r²SCAN+rVV10": {"on_each_member's_sign": {"agree": 2, "disagree": 0}, "on_each_pair's_order": {"agree": 1, "disagree": 0}, "mean_difference": 0.055, "mean_absolute_difference_as_percent_of_the_mean_size": 4.0, "mean_absolute_difference_in_changes_between_members_as_percent_of_their_mean_size": 0.8}, "HSE06-D3(BJ) against r²SCAN+rVV10": {"on_each_member's_sign": {"agree": 2, "disagree": 0}, "on_each_pair's_order": {"agree": 1, "disagree": 0}, "mean_difference": 0.07, "mean_absolute_difference_as_percent_of_the_mean_size": 5.9, "mean_absolute_difference_in_changes_between_members_as_percent_of_their_mean_size": 13.3}, "ωB97M-V against r²SCAN+rVV10": {"on_each_member's_sign": {"agree": 2, "disagree": 0}, "on_each_pair's_order": {"agree": 1, "disagree": 0}, "mean_difference": 0.165, "mean_absolute_difference_as_percent_of_the_mean_size": 12.1, "mean_absolute_difference_in_changes_between_members_as_percent_of_their_mean_size": 0.8}}}, {"quantity": "the fastest reaction's barrier from the bound molecule, in eV", "methods_and_checks": ["Each member is the first loss from one small, full layer, of a molecule from its better-held half (or of the nearest pairs, for a disulfide). A molecule's going back as it came is left out of the losses by heat. Which sorts were searched depends on what lies near those molecules, such as a proton of the face's, so a difference between members may be their packings' doing. A lower path, or another reaction altogether, may exist. Plane-wave PAW DFT on slabs in the DFT code. Learned potentials proposed the structures, r²SCAN+rVV10 converged them, and any other method is a single point on those. Energies have no zero-point terms. The fastest of the searched reactions is taken for each member, by transition-state theory at 250 °C and 10 Pa, so its sort can change along the series. No rate can exceed the gas's collisions with a site. A star marks what is bound to the surface, and an amorphous face is one small patch, whose sites may not be typical. A product can fall back until its by-product leaves, or until a further step uses it up, which is assumed to take a second. An H atom that splits off an arriving molecule on a metal is assumed not to return. This method's transition states missed our check against measurements: r²SCAN+rVV10 put 18 of 19, mostly of small molecules on silicon and metals, lower against the gas than experiments do, and was off by 0.38 eV on average (76% of their mean size, or 3.7 decades in a rate at 250 °C), and rev-vdW-DF2 by 0.30 eV (59%). A second check judged r²SCAN+rVV10's mean errors by pass marks that we fixed beforehand. Its measurements are mostly of small molecules, and its desorptions mostly of weakly bound ones, near 200 K. The 55 free-energy barriers to desorption from metals were 22% off, mostly too high, which passes, but is no better than guessing one value for all (rev-vdW-DF2 was 30% off, mostly too low, and misses). Without Au and Ag r²SCAN+rVV10's error is 32%, which would miss. The 31 on bare oxides and graphite were 18% off, which passes (rev-vdW-DF2 was 29% off, and misses). The 20 prefactors of desorption were 1.5 decades off, mostly too high, which only just passes, but is no better than guessing one value for all. The 16 free-energy barriers to a first reaction on metals were 26% off, mostly too low, which misses (rev-vdW-DF2 was 26% off, mostly too low, and misses). The 14 free-energy barriers to a layer's decomposition on metals were 51% off, mostly too high, which misses, and is no better than guessing one value for all (rev-vdW-DF2 was 50% off, and misses). The worst was four times too high, in a perfect layer that left its fragments no free site, and 3 more layers gave no value. The 10 chances that a precursor reacts at a collision were 4.2 decades off, too high in 8, which misses, and is no better than guessing one value for all (rev-vdW-DF2 was 4.0 decades off, too high in 8, and misses). About half of those references are our estimates from the dose that saturates a face, whereas the calculation is for its best site. The 12 chances that H₂ or CH₄ reacts at a collision with a metal were 1.6 decades off, too high in 12, which passes (rev-vdW-DF2 was 1.0 decades off, too high in 10, and passes). The 43 full layers' densities were 27% off, which misses. On metals the outcome was right for 42 of 43 molecules that react on heating, and 18 of 27 that leave whole, which misses. Another 5 of its slowest cases hadn't ended. No rate was checked for a precursor of Mo, Ru or Hf, on a native oxide, or for any precursor on a layer. These are calculated steps on ideal slabs, and no forecast of whether or where a film grows, even where the methods agree. A rule that we built on such steps called 22 of 50 published cases of selective deposition rightly (44%), where always saying “no selectivity” gets 25."], "members": [{"member": "H₂ [hydrogen]", "note": "C₃H₇Cl₂Si* + H₂ → C₃H₈Cl₂Si + H*. A stretch of its way has no located saddle, and a higher one may lie there. The layer is crowded, in that its weakest molecule gains 0.6 eV less than a lone one in r²SCAN+rVV10. Any one molecule's loss can relieve that, so a fast loss may only thin the layer.", "r²SCAN+rVV10": 2.02, "rev-vdW-DF2": 1.99, "optB88-vdW": 2.1, "HSE06-D3(BJ)": 2.02, "ωB97M-V": 2.21}, {"member": "H₂O [water]", "note": "C₃H₇Cl₂Si* + H₂O → C₃H₈Cl₂OSi + H*. A stretch of its way has no located saddle, and a higher one may lie there. The layer is crowded, in that its weakest molecule gains 0.6 eV less than a lone one in r²SCAN+rVV10. Any one molecule's loss can relieve that, so a fast loss may only thin the layer.", "r²SCAN+rVV10": 1.14, "rev-vdW-DF2": 1.11, "optB88-vdW": 1.18, "HSE06-D3(BJ)": 1.22, "ωB97M-V": 1.29}], "agreement": {"margin": 0.03, "all methods": {"on_each_member's_sign": {"agree": 2, "disagree": 0}, "on_each_pair's_order": {"agree": 1, "disagree": 0}}, "rev-vdW-DF2 against r²SCAN+rVV10": {"on_each_member's_sign": {"agree": 2, "disagree": 0}, "on_each_pair's_order": {"agree": 1, "disagree": 0}, "mean_difference": -0.03, "mean_absolute_difference_as_percent_of_the_mean_size": 1.9, "mean_absolute_difference_in_changes_between_members_as_percent_of_their_mean_size": 0.0}, "optB88-vdW against r²SCAN+rVV10": {"on_each_member's_sign": {"agree": 2, "disagree": 0}, "on_each_pair's_order": {"agree": 1, "disagree": 0}, "mean_difference": 0.06, "mean_absolute_difference_as_percent_of_the_mean_size": 3.8, "mean_absolute_difference_in_changes_between_members_as_percent_of_their_mean_size": 4.5}, "HSE06-D3(BJ) against r²SCAN+rVV10": {"on_each_member's_sign": {"agree": 2, "disagree": 0}, "on_each_pair's_order": {"agree": 1, "disagree": 0}, "mean_difference": 0.04, "mean_absolute_difference_as_percent_of_the_mean_size": 2.5, "mean_absolute_difference_in_changes_between_members_as_percent_of_their_mean_size": 9.1}, "ωB97M-V against r²SCAN+rVV10": {"on_each_member's_sign": {"agree": 2, "disagree": 0}, "on_each_pair's_order": {"agree": 1, "disagree": 0}, "mean_difference": 0.17, "mean_absolute_difference_as_percent_of_the_mean_size": 10.8, "mean_absolute_difference_in_changes_between_members_as_percent_of_their_mean_size": 4.5}}}, {"quantity": "the fastest reaction's effective free-energy barrier G at 250 °C and 10 Pa, in eV, such that its rate for a site is (kT/h) exp(−G/kT)", "methods_and_checks": ["Each member is the first loss from one small, full layer, of a molecule from its better-held half (or of the nearest pairs, for a disulfide). A molecule's going back as it came is left out of the losses by heat. Which sorts were searched depends on what lies near those molecules, such as a proton of the face's, so a difference between members may be their packings' doing. A lower path, or another reaction altogether, may exist. Plane-wave PAW DFT on slabs in the DFT code. Learned potentials proposed the structures, r²SCAN+rVV10 converged them, and any other method is a single point on those. Energies have no zero-point terms. The fastest of the searched reactions is taken for each member, by transition-state theory at 250 °C and 10 Pa, so its sort can change along the series. No rate can exceed the gas's collisions with a site. A star marks what is bound to the surface, and an amorphous face is one small patch, whose sites may not be typical. A product can fall back until its by-product leaves, or until a further step uses it up, which is assumed to take a second. An H atom that splits off an arriving molecule on a metal is assumed not to return. This method's transition states missed our check against measurements: r²SCAN+rVV10 put 18 of 19, mostly of small molecules on silicon and metals, lower against the gas than experiments do, and was off by 0.38 eV on average (76% of their mean size, or 3.7 decades in a rate at 250 °C), and rev-vdW-DF2 by 0.30 eV (59%). A second check judged r²SCAN+rVV10's mean errors by pass marks that we fixed beforehand. Its measurements are mostly of small molecules, and its desorptions mostly of weakly bound ones, near 200 K. The 55 free-energy barriers to desorption from metals were 22% off, mostly too high, which passes, but is no better than guessing one value for all (rev-vdW-DF2 was 30% off, mostly too low, and misses). Without Au and Ag r²SCAN+rVV10's error is 32%, which would miss. The 31 on bare oxides and graphite were 18% off, which passes (rev-vdW-DF2 was 29% off, and misses). The 20 prefactors of desorption were 1.5 decades off, mostly too high, which only just passes, but is no better than guessing one value for all. The 16 free-energy barriers to a first reaction on metals were 26% off, mostly too low, which misses (rev-vdW-DF2 was 26% off, mostly too low, and misses). The 14 free-energy barriers to a layer's decomposition on metals were 51% off, mostly too high, which misses, and is no better than guessing one value for all (rev-vdW-DF2 was 50% off, and misses). The worst was four times too high, in a perfect layer that left its fragments no free site, and 3 more layers gave no value. The 10 chances that a precursor reacts at a collision were 4.2 decades off, too high in 8, which misses, and is no better than guessing one value for all (rev-vdW-DF2 was 4.0 decades off, too high in 8, and misses). About half of those references are our estimates from the dose that saturates a face, whereas the calculation is for its best site. The 12 chances that H₂ or CH₄ reacts at a collision with a metal were 1.6 decades off, too high in 12, which passes (rev-vdW-DF2 was 1.0 decades off, too high in 10, and passes). The 43 full layers' densities were 27% off, which misses. On metals the outcome was right for 42 of 43 molecules that react on heating, and 18 of 27 that leave whole, which misses. Another 5 of its slowest cases hadn't ended. No rate was checked for a precursor of Mo, Ru or Hf, on a native oxide, or for any precursor on a layer. These are calculated steps on ideal slabs, and no forecast of whether or where a film grows, even where the methods agree. A rule that we built on such steps called 22 of 50 published cases of selective deposition rightly (44%), where always saying “no selectivity” gets 25."], "members": [{"member": "H₂ [hydrogen]", "note": "C₃H₇Cl₂Si* + H₂ → C₃H₈Cl₂Si + H*. A stretch of its way has no located saddle, and a higher one may lie there. In r²SCAN+rVV10 that rate is 10^-17.1 s⁻¹. The layer is crowded, in that its weakest molecule gains 0.6 eV less than a lone one in r²SCAN+rVV10. Any one molecule's loss can relieve that, so a fast loss may only thin the layer.", "r²SCAN+rVV10": 3.13, "rev-vdW-DF2": 3.1, "optB88-vdW": 3.17, "HSE06-D3(BJ)": 3.11, "ωB97M-V": 3.29}, {"member": "H₂O [water]", "note": "C₃H₇Cl₂Si* + H₂O → C₃H₈Cl₂OSi + H*. A stretch of its way has no located saddle, and a higher one may lie there. In r²SCAN+rVV10 that rate is 10^-6.5 s⁻¹. The layer is crowded, in that its weakest molecule gains 0.6 eV less than a lone one in r²SCAN+rVV10. Any one molecule's loss can relieve that, so a fast loss may only thin the layer.", "r²SCAN+rVV10": 2.02, "rev-vdW-DF2": 2.07, "optB88-vdW": 2.08, "HSE06-D3(BJ)": 2.18, "ωB97M-V": 2.19}], "agreement": {"margin": 0.05, "all methods": {"on_each_member's_sign": {"agree": 2, "disagree": 0}, "on_each_pair's_order": {"agree": 1, "disagree": 0}}, "rev-vdW-DF2 against r²SCAN+rVV10": {"on_each_member's_sign": {"agree": 2, "disagree": 0}, "on_each_pair's_order": {"agree": 1, "disagree": 0}, "mean_difference": 0.01, "mean_absolute_difference_as_percent_of_the_mean_size": 1.6, "mean_absolute_difference_in_changes_between_members_as_percent_of_their_mean_size": 7.2}, "optB88-vdW against r²SCAN+rVV10": {"on_each_member's_sign": {"agree": 2, "disagree": 0}, "on_each_pair's_order": {"agree": 1, "disagree": 0}, "mean_difference": 0.05, "mean_absolute_difference_as_percent_of_the_mean_size": 1.9, "mean_absolute_difference_in_changes_between_members_as_percent_of_their_mean_size": 1.8}, "HSE06-D3(BJ) against r²SCAN+rVV10": {"on_each_member's_sign": {"agree": 2, "disagree": 0}, "on_each_pair's_order": {"agree": 1, "disagree": 0}, "mean_difference": 0.07, "mean_absolute_difference_as_percent_of_the_mean_size": 3.5, "mean_absolute_difference_in_changes_between_members_as_percent_of_their_mean_size": 16.2}, "ωB97M-V against r²SCAN+rVV10": {"on_each_member's_sign": {"agree": 2, "disagree": 0}, "on_each_pair's_order": {"agree": 1, "disagree": 0}, "mean_difference": 0.165, "mean_absolute_difference_as_percent_of_the_mean_size": 6.4, "mean_absolute_difference_in_changes_between_members_as_percent_of_their_mean_size": 0.9}}}]}